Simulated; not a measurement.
{"formula": "C12H2Cl2N8O14", "space_group": "P2_1/c", "property": "orbital make-up of the electronic states", "method": {"name": "r²SCAN+rVV10, with Löwdin's projections of the states", "program": "our DFT code", "known_error": "In our tests on 61 crystals, our DFT code and VASP agreed within 0.05 eV on a centre and 1 point on a share nine times in ten, but another choice of orbitals often changes a share by 10 to 60% of itself, and typically moves a centre by 0.1 eV, or by 0.3 for an early metal's d and 0.7 for a metal's p."}, "notes": ["Our DFT code projects the states on free atoms' orbitals, made orthogonal by Löwdin's method, and our own script averages over energy, so counts and shares are approximate.", "A shell's centre is the mean energy of the middle 80% of its filled states, over all its element's atoms, and its marks are the means around their 10% and 90% points. Its count includes its share of the bonds, so a formally empty shell has one too.", "Energies are from the valence-band top, and states are counted down to −12 eV. A shell may have gaps between its marks, so its centre is a mean and needn't be a level. Weight in a distant band can pull a mark far out, and the centre too.", "The shares of the highest filled and the lowest empty state are means over any states that are degenerate with them. Those within 0.3 eV can differ, since a flatter band nearby can outweigh that state.", "The rest of the states lies in shells that aren't named, such as most elements' outer s, or in no orbital, as between the atoms."], "caution": "Some of these results are doubtful; see the notes after them.", "structure": {"cell": {"a": 11.377, "b": 5.332, "c": 15.159, "beta": 99.46}, "sites": [["C", "4e", 0.1062, 0.1623, 0.3772], ["C", "4e", 0.1257, 0.5188, 0.9472], ["C", "4e", 0.1933, 0.1912, 0.3229], ["C", "4e", 0.2324, 0.654, 0.9584], ["C", "4e", 0.3002, 0.061, 0.3362], ["C", "4e", 0.319, 0.6153, 0.9059], ["H", "4e", 0.04, 0.7431, 0.5925], ["O", "4e", 0.0118, 0.1934, 0.863], ["O", "4e", 0.0832, 0.1955, 0.6893], ["O", "4e", 0.188, 0.0079, 0.0349], ["O", "4e", 0.2243, 0.5571, 0.248], ["O", "4e", 0.3413, 0.7185, 0.5908], ["O", "4e", 0.4057, 0.4994, 0.4292], ["O", "4e", 0.4794, 0.1814, 0.5838], ["N", "4e", 0.0484, 0.5631, 0.0063], ["N", "4e", 0.1652, 0.134, 0.7473], ["N", "4e", 0.2564, 0.6687, 0.5343], ["N", "4e", 0.4241, 0.7225, 0.4183], ["Cl", "4e", 0.3975, 0.1032, 0.2643]], "relaxed_in": "r²SCAN+rVV10", "starting_structure": "a measured one from the Crystallography Open Database"}, "values": {"filled_shells": {"C 2p": {"electrons_per_atom": 2.3, "centre_eV": -5.58, "lower_mark_eV": -10.0, "upper_mark_eV": -0.8}, "H 1s": {"electrons_per_atom": 0.4, "centre_eV": -8.12, "lower_mark_eV": -10.9, "upper_mark_eV": -3.5}, "O 2p": {"electrons_per_atom": 4.3, "centre_eV": -3.79, "lower_mark_eV": -8.4, "upper_mark_eV": -1.1}, "N 2p": {"electrons_per_atom": 2.2, "centre_eV": -7.09, "lower_mark_eV": -9.4, "upper_mark_eV": -2.5}, "Cl 3p": {"electrons_per_atom": 4.9, "centre_eV": -3.05, "lower_mark_eV": -6.5, "upper_mark_eV": -1.1}}, "shares_within_0.3_eV_of_the_valence_band_top_percent": {"C 2p": 55, "O 2p": 27, "Cl 3p": 9, "N 2p": 7, "the rest": 2}, "shares_within_0.3_eV_of_the_conduction_band_bottom_percent": {"C 2p": 41, "N 2p": 40, "O 2p": 12, "Cl 3p": 4, "the rest": 2}, "shares_of_the_highest_filled_state_percent": {"C 2p": 53, "O 2p": 32, "Cl 3p": 8, "N 2p": 6, "the rest": 1}, "shares_of_the_lowest_empty_state_percent": {"C 2p": 43, "N 2p": 38, "O 2p": 13, "Cl 3p": 4, "the rest": 2}}, "ground_state": {"method": "r²SCAN+rVV10", "program": "our DFT code", "energy_above_hull_meV_per_atom": 745, "magnetic_order": "none"}, "notes_on_the_results": {"notes": ["What a shell has below the lowest energy that is counted, as in the 2s bands of N, O and F, is left out, so its count can be short. That limit may run through a band here, so the marks and centres of C 2p and H 1s may depend on it.", "The remaining notes are on the crystal's structure and ground state.", "In our tests on crystals of molecules, so narrow a gap in r²SCAN+rVV10 was typically 25 to 40% narrower than HSE06's, which may itself be too narrow."]}, "run_times": {"this_property": ["Our DFT code, r²SCAN+rVV10 single point with density of states (76 atoms, 45 k-points, 220-point k-mesh for the density of states): 2.4 min on 16 vCPUs (AMD EPYC)."]}}